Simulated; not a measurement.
{"formula": "CaU2O7", "space_group": "R-3m", "property": "electric field gradients and quadrupole couplings", "method": {"name": "r²SCAN", "program": "dft", "known_error": "In our tests on 74 crystals, 83 quadrupole couplings of various elements lay typically 10% from the measured ones, and within 25% four times in five, though small ones can be far off."}, "notes": ["The gradients are for atoms at rest. Vzz is the tensor's principal value of largest size. A coupling is the size of eQVzz/h, for the isotope's tabulated quadrupole moment Q (Stone, IAEA, INDC(NDS)-0833, 2021). A site's number counts its element's sites in the structure's order. The gradients are calculated with harder PAW data than usual, which can change the gradients at elements other than U by about a tenth.", "Spin–orbit coupling is left out, which can move the gradients at and beside U. In our tests it moved some heavy elements' by next to nothing, and Bi's in Bi₂Se₃ by over half.", "The remaining notes are on the crystal's structure and ground state.", "Where empty 5f levels set the gap, that in r²SCAN can be far narrower than a hybrid functional's, and we haven't tested it against measurement.", "With spin–orbit coupling a gap in r²SCAN is usually too narrow, so it needn't be nearer the real one than the gap without."], "values": {"sites": {"Ca": {"Vzz_1e21_V_per_m2": -0.63, "asymmetry": 0.0, "isotope": "43Ca", "quadrupole_coupling_size_MHz": 0.62, "highest_NQR_line_MHz": 0.133}, "U": {"Vzz_1e21_V_per_m2": 14.3, "asymmetry": 0.0, "Vzz_axis": "along c (towards a neighbouring O)"}, "O1": {"Vzz_1e21_V_per_m2": 5.39, "asymmetry": 0.0, "isotope": "17O", "quadrupole_coupling_size_MHz": 3.34, "highest_NQR_line_MHz": 1.0}, "O2": {"Vzz_1e21_V_per_m2": -2.57, "asymmetry": 0.0, "isotope": "17O", "quadrupole_coupling_size_MHz": 1.59, "highest_NQR_line_MHz": 0.478}, "O3": {"Vzz_1e21_V_per_m2": -2.2, "asymmetry": 0.0, "isotope": "17O", "quadrupole_coupling_size_MHz": 1.36, "highest_NQR_line_MHz": 0.408}, "O4": {"Vzz_1e21_V_per_m2": 1.98, "asymmetry": 0.0, "isotope": "17O", "quadrupole_coupling_size_MHz": 1.23, "highest_NQR_line_MHz": 0.369}}}, "structure": {"cell": {"a": 3.829, "c": 30.154}, "sites": [["Ca", "3a", 0, 0, 0], ["U", "6c", 0, 0, 0.4319], ["O", "3b", 0, 0, 0.5], ["O", "6c", 0, 0, 0.0806], ["O", "6c", 0, 0, 0.2202], ["O", "6c", 0, 0, 0.3662]], "relaxed_in": "r²SCAN", "starting_structure": "a calculated one from the Alexandria database"}, "ground_state": {"method": "r²SCAN", "program": "dft", "energy_above_hull_meV_per_atom": 33, "magnetic_order": "none"}, "run_times": {"this_property": ["r²SCAN single point with electric field gradients (10 atoms, 432 k-points, 800 eV cutoff): 41 s on 4 vCPUs (Intel Xeon)."]}}